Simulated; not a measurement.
{"formula": "KAgY2F8", "space_group": "Pmmm", "property": "spin–orbit splittings at the band edges", "method": {"name": "r²SCAN with spin–orbit coupling", "program": "dft", "known_error": "In our tests on 11 semiconductors with no atom heavier than tellurium, r²SCAN's split-off energies were typically 5% under the measured ones (in Carrier and Wei, arXiv:cond-mat/0403409), while its gaps are usually too narrow, and its spin splittings have had only one test against measurement (Sakano et al., arXiv:1205.3005)."}, "notes": ["The bands, and so the gap, were made self-consistent with spin–orbit coupling, with no atom moved.", "The crystal has an inversion, which with time reversal keeps every level twofold, so no band's spins are split.", "The remaining notes are on the crystal's structure and ground state.", "r²SCAN puts Cu's and Ag's filled d levels too high, so such a compound's gap is typically 1 to 2 eV too narrow, and can close."], "values": {"r²SCAN_gap_without_the_coupling_eV": 3.92, "r²SCAN_gap_with_the_coupling_eV": 3.78, "valence_top_at": "Γ", "conduction_bottom_at": "Γ", "valence_spin_splitting_meV": 0, "valence_spin_splitting_coefficient_α_eV_Å": 0, "conduction_spin_splitting_meV": 0, "conduction_spin_splitting_coefficient_α_eV_Å": 0}, "structure": {"cell": {"a": 3.829, "b": 6.008, "c": 7.643}, "sites": [["K", "1a", 0, 0, 0], ["Ag", "1c", 0, 0, 0.5], ["Y", "2t", 0.5, 0.5, 0.2516], ["F", "2o", 0.5, 0.2935, 0], ["F", "2p", 0.5, 0.2873, 0.5], ["F", "4u", 0, 0.2906, 0.2554]], "relaxed_in": "r²SCAN", "starting_structure": "a calculated one from the Alexandria database"}, "ground_state": {"method": "r²SCAN", "program": "dft", "energy_above_hull_meV_per_atom": 44, "magnetic_order": "none"}, "notes_on_the_results": {"notes": ["Without the coupling, neither edge is a threefold level that lies clear of the other bands, so no split-off energy is given."]}, "run_times": {"this_property": ["r²SCAN+SOC single point with band energies (12 atoms, 48 k-points, with a search for the band edges over many further k-points): 12 s on 16 vCPUs (Intel Xeon)."]}}